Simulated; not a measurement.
{"step": "Al(Me-amd)(CH3)2* → Al(Me-amd)(CH3)* + CH3*", "abbreviations": {"Me-amd": "N,N'-dimethylacetamidinate, C4H9N2"}, "face": "Co(0001)", "about": "Part of a network of reactions for the thermal atomic layer deposition of Co on itself. The slab was cut from the crystal at rev-vdW-DF2's lattice (a = 2.478, c = 4.003 Å), and is 6.0 Å thick, with its lowest 50% of atoms held. It's a magnet in rev-vdW-DF2, with up to 1.7 μB on an atom, and the learned potentials that proposed its structures take no spin. In rev-vdW-DF2's tests of this slab with Cl, CO and an adatom, a finer k-mesh than the energies' moved an energy of adsorption by up to 0.02 eV (1.2%), a wider cell (where the site was the same) by 0.01 eV (0.7%), and more held layers by 0.02 eV (0.9%), where the percentages are of those energies' mean size. r²SCAN+rVV10 makes the clean slab a stronger magnet than rev-vdW-DF2 does (1.80 μB an atom against 1.67), and can stand apart on it: counted from CH₄ and H₂, it puts a C atom 0.67 eV higher, against at most 0.13 on the pure metals without spin.", "method": "Plane-wave PAW DFT in our DFT code. rev-vdW-DF2 made the structures and vibrations, from starts that learned potentials proposed, and r²SCAN+rVV10, optB88-vdW and RPBE are single points on those structures. optB88-vdW is close kin to rev-vdW-DF2, so their agreement shows little, and RPBE has no dispersion, so it binds large fragments too weakly. A star marks what is adsorbed. Each fragment is alone in its cell on a clean face, where a film that grows is crowded and rough. Energies are electronic, with no zero-point energy unless they say so. The slab is Co64, with its lowest 32 atoms held, in a cell of 0.85 nm² by 22.5 Å, with a dipole correction. Its k-mesh is 2×2 shifted for structures and 3×3 shifted for energies, which are extrapolated from a Gaussian smearing of 0.2 eV. Each energy had a search for lower electronic states. rev-vdW-DF2's also tested for a magnet, and the other methods have spin only where it found one. Wavenumbers are with the slab held still, so by the reduced mass the stretch of a bond to one of its atoms is too low, by up to about half where that atom is much the lighter. Reactants and products are each at their lowest found, and apart, from runs that aren't among those timed here. Free molecules and solids were relaxed in rev-vdW-DF2 too, in cells and meshes of their own, and each method has one cutoff for them and the slab. Atoms count as bonded within 1.22 times the sum of their covalent radii plus 0.1 Å, and hollows of different stacking aren't told apart.", "search": "The learned potential PET-MAD began 18 scans and 40 guesses with the bonds half made, and refined the lowest, which it also tried at 24 other places. Another learned potential climbed from 32 copies of the lowest tops. DFT tried 3 of the lowest paths, and a lower one may exist. Moves between sites and conformers are taken to be faster than the step. One calculator jumped between all these structures, which is the likely cause of any warning on its trajectory's energy.", "known_errors": ["Against 15 barriers of small molecules on Ru, Rh, Ir and NiAl, derived from measurements (three are those of functionals that match molecular beams, one of them RPBE), the mean absolute error was 0.41 eV (46% of the mean size) in rev-vdW-DF2, 0.50 (55%) in r²SCAN+rVV10, 0.35 (39%) in optB88-vdW and 0.16 (18%) in RPBE. On average rev-vdW-DF2 put the 7 from the gas 0.56 eV (77%) too low, the 5 splittings on the surface 0.29 eV (31%) too low and the 3 recombinations 0.28 eV (22%) too high. In rev-vdW-DF2, 29 differences between them of over 0.2 eV (0.87 on average) were 58% off, and 86% had the right sign. So rev-vdW-DF2 missed our pass mark (0.2 eV and 25%, with differences under 50% off and 85% right in sign). RPBE met it. Trends between faces are barely tested. No measured case had a halogen, a precursor or a large ligand, or was on Mo or a silicide.", "In all 26 whole reactions that were checked against tabulated enthalpies (of metal halides, carbonyls and RuO₄), all four methods put the way from the gaseous precursor to the film too far uphill, by a mean 1.6 to 1.9 eV a molecule (47% to 57% of the mean size). Their spread doesn't show this error, and how it's shared among the steps is unknown.", "A random 162 steps were searched again on PET-MAD alone, about three times as hard and from another seed. In rev-vdW-DF2 its top was over 0.1 eV lower (about 14% of a typical barrier) in 24, and that much higher in 11. Only 10 of the lower ones were converged saddles that lead to the products, and those were at most 0.5 eV lower.", "As a test of the program alone, VASP made r²SCAN+rVV10 single points on the same structures for 1099 steps of smaller fragments without spin. Its barriers differed from our DFT code's by a mean 0.004 eV (0.6% of their mean size), and by at most 0.03."], "outcome": "On the lowest proposed path DFT couldn't converge this step's saddle, so the barrier is only an estimate, which may be too high or too low. The top is no stationary point: DFT relaxed it with its reacting coordinates held where PET-MAD's path was highest, and with springs on any other bond within the adsorbate that was about to part. ", "reaction_energy_eV": {"rev-vdW-DF2": -0.41, "r²SCAN+rVV10": -0.47, "optB88-vdW": -0.28, "RPBE": -0.37, "range": "0.19 eV, 50% of their mean size (0.19 eV without RPBE)", "signs": "agree"}, "in_rev-vdW-DF2": {"apart": {"Al(Me-amd)(CH3)2*": "Al to 3 Co; N to 1 Co (×2)", "Al(Me-amd)(CH3)*": "Al to 3 Co; N to 1 Co (×2)", "CH3*": "C to 3 Co"}, "at_the_top": {"bonds_to_the_slab_Å": {"Al1–Co(s)": [2.4, 2.44, 2.61], "C6–Co(s)": [2.1, 2.1], "N14–Co(s)": [2.05, 2.1], "C15–Co(s)": [1.98], "N20–Co(s)": [2.11]}, "own_bonds_Å": {"Al1–C2": 1.98, "Al1–N14": 2.29, "C10–N14": 1.49, "N14–C15": 1.46, "C15–C16": 1.51, "Al1–N20": 1.93, "C15–N20": 1.45, "N20–C21": 1.46}, "bader_charge_e": -0.24, "bader_charges_e": {"Al1": 2.06, "C2": -0.69, "C6": -0.41, "C10": 0.29, "N14": -1.14, "C15": 0.48, "C16": 0.02, "N20": -1.25, "C21": 0.33}, "work_function_eV": {"clean": 5.21, "with_it": 3.74}, "d_band_centre_of_the_bonded_atoms_when_clean_eV": -1.39, "moment_of_the_cell_μB": {"clean": 106.89, "with_it": 104.53}, "largest_move_of_a_slab_atom_Å": 0.16}}, "notes": ["In RPBE the reactant lies above the free molecule at this structure, so that method's rates here mean little.", "No barrier was sought between the gas and its adsorbed state."], "run_times": ["a search for a fragment's poses with the learned potential PET-MAD (88 atoms): 825 s on 16 vCPUs (AMD EPYC).", "a search for a step's saddles with the learned potential PET-MAD (88 atoms): 2,178 s on 16 vCPUs (AMD EPYC).", "rev-vdW-DF2 search for a saddle and its ends in our DFT code, with the learned potential PET-MAD choosing the steps, 2 runs (88 atoms): 458 to 6,380 s each on 16 vCPUs (AMD EPYC, Intel Xeon).", "rev-vdW-DF2 relaxation of a slab in our DFT code (64 atoms): 82 s on 16 vCPUs (Intel Xeon).", "rev-vdW-DF2 single point on a slab in our DFT code, with a search for lower electronic states, 3 runs (64 to 88 atoms): 138 to 294 s each on 16 vCPUs (AMD EPYC, Intel Xeon).", "r²SCAN+rVV10 single point on a slab in our DFT code, with a search for lower electronic states, 2 runs (64 to 88 atoms): 241 to 572 s each on 16 vCPUs (AMD EPYC, Intel Xeon).", "optB88-vdW single point on a slab in our DFT code, with a search for lower electronic states, 2 runs (64 to 88 atoms): 195 to 277 s each on 16 vCPUs (AMD EPYC, Intel Xeon).", "RPBE single point on a slab in our DFT code, with a search for lower electronic states, 2 runs (64 to 88 atoms): 124 to 462 s each on 16 vCPUs (AMD EPYC, Intel Xeon).", "searches for saddles and their ends with a learned potential, and not DFT (88 atoms): 24 s on one shared H100.", "rev-vdW-DF2 force constants of an adsorbate by finite differences in our DFT code, 4 runs (88 atoms): 944 to 2,254 s each on 16 vCPUs (AMD EPYC, Intel Xeon)."]}